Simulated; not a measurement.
{"formula": "Na2NiGaO4", "space_group": "P2/m", "property": "orbital make-up of the electronic states", "method": {"name": "r²SCAN+U (U = 2.4 eV on Ni), with Löwdin's projections of the states", "program": "our DFT code", "known_error": "In our tests on eleven compounds of Cr to Ni, VASP's U, which acts on other orbitals than our DFT code's, gave the d states 1 to 9 points more of the valence edge, in one made the lowest empty state another band's, and moved the d states' centre up by up to 0.4 eV and the anion's p down by up to 0.6 in the five where those were compared, while another choice of orbitals often changes a share by 10 to 60% of itself."}, "notes": ["Our DFT code projects the states on free atoms' orbitals, made orthogonal by Löwdin's method, and our own script averages over energy, so counts and shares are approximate.", "A shell's centre is the mean energy of the middle 80% of its filled states, over all its element's atoms, and its marks are the means around their 10% and 90% points. Its count includes its share of the bonds, so a formally empty shell has one too.", "What a shell has below the lowest energy that is counted, as in the 2s bands of N, O and F, is left out, so its count can be short.", "Energies are from the valence-band top, and states are counted down to −12 eV, or −17 for Ga 4s. A shell may have gaps between its marks, so its centre is a mean and needn't be a level. Weight in a distant band can pull a mark far out, and the centre too.", "The U lowers the filled states of the shell that it acts on and raises the empty ones, so these figures depend on its size.", "The shares of the highest filled and the lowest empty state are means over any states that are degenerate with them. Those within 0.3 eV can differ, since a flatter band nearby can outweigh that state.", "The rest of the states lies in shells that aren't named, such as most elements' outer s, or in no orbital, as between the atoms. Most metals' empty p shells aren't projected on, so their neighbours' counts and shares take in part of that weight.", "The remaining notes are on the crystal's structure and ground state.", "In our tests on oxides, the gap in r²SCAN with a U missed measured ones by 0.5 eV on average, and was about as often too wide as too narrow.", "r²SCAN+U can choose the wrong magnetic order, or give one to a crystal that really has none."], "caution": "The crystal's structure or ground state is in some doubt; see the notes after the results.", "values": {"filled_shells": {"Ni 3d": {"electrons_per_atom": 8.1, "centre_eV": -3.58, "lower_mark_eV": -5.6, "upper_mark_eV": -1.6}, "Ga 4s": {"electrons_per_atom": 0.5, "centre_eV": -5.67, "lower_mark_eV": -6.6, "upper_mark_eV": -3.3}, "Ga 4p": {"electrons_per_atom": 0.7, "centre_eV": -3.86, "lower_mark_eV": -5.4, "upper_mark_eV": -1.9}, "O 2p": {"electrons_per_atom": 5.1, "centre_eV": -2.82, "lower_mark_eV": -5.5, "upper_mark_eV": -0.9}}, "shares_within_0.3_eV_of_the_valence_band_top_percent": {"O 2p": 76, "Ni 3d": 22, "the rest": 2}, "shares_within_0.3_eV_of_the_conduction_band_bottom_percent": {"O 2p": 56, "Ni 3d": 39, "the rest": 5}, "shares_of_the_highest_filled_state_percent": {"O 2p": 76, "Ni 3d": 22, "the rest": 2}, "shares_of_the_lowest_empty_state_percent": {"O 2p": 51, "Ni 3d": 41, "Ga 4p": 1, "the rest": 7}, "other_spins_edge_below_the_valence_band_top_eV": 0.42, "other_spins_edge_above_the_conduction_band_bottom_eV": 1.76, "top_and_bottom_have_opposite_spins": false}, "structure": {"cell": {"a": 5.266, "b": 2.893, "c": 5.61, "beta": 109.85}, "sites": [["Na", "1a", 0, 0, 0], ["Na", "1e", 0.5, 0.5, 0], ["Ni", "1f", 0, 0.5, 0.5], ["Ga", "1g", 0.5, 0, 0.5], ["O", "2m", 0.2198, 0, 0.6885], ["O", "2n", 0.2801, 0.5, 0.2928]], "relaxed_in": "r²SCAN+U (U = 2.4 eV on Ni)", "starting_structure": "a calculated one from the Alexandria database"}, "ground_state": {"method": "r²SCAN+U", "program": "our DFT code", "energy_above_hull_meV_per_atom": 21, "magnetic_order": "ferromagnetic", "kind_of_order_is_decided_in_this_method": false}, "notes_on_the_results": {"notes": ["The remaining notes are on the crystal's structure and ground state.", "The magnetic order is undecided, since the lowest states are too close to rank with confidence.", "The gap depends on the order: in r²SCAN+U and on the same k-points, another state, with opposed spins and no net moment, has a gap that is 0.09 eV wider.", "The electrons with a U may settle in several states, and this is the lowest that a search found in this cell."]}, "run_times": {"this_property": ["Our DFT code, r²SCAN+U single point with density of states (8 atoms, 360 k-points, 2,299-point k-mesh for the density of states, spin-polarised): 55 s on 16 vCPUs (Intel Xeon)."]}}